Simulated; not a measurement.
{"formula": "SrGa2Ge2O8", "space_group": "P2_1/c", "property": "point defect", "of": {"defect": "Ge vacancy", "site": ["Ge", "4e", 0.4411, 0.6986, 0.0575]}, "method": {"name": "HSE06 supercell at one k-point, with the atoms held where r²SCAN left them after a search in PBEsol, and corrected for its size", "program": "VASP 6.6.1, with our DFT code for the band gap and the permittivities, and pydefect 0.10.1 for the correction", "known_error": "This sort of defect wasn't checked systematically, but donors' levels deeper than 0.1 eV were 0.3 eV from measured ones on average, and anion vacancies' 0.5 eV."}, "notes": ["At a charge of −2 or above, the vacancy's holes can bond the anions around it in many ways. So further starting structures brought those anions together, or moved one towards the empty site. The most promising new structures, if any, were also relaxed in r²SCAN, and count where it finds them clearly lower. A still lower one isn't ruled out.", "Only the nearest neighbours are listed, so longer bonds may be left out.", "The remaining notes are on the crystal's structure and ground state.", "The gap in r²SCAN is typically 20 to 30% too narrow, by our tests."], "caution": "Some of these results are doubtful; see the notes after them.", "structure": {"cell": {"a": 8.592, "b": 9.694, "c": 9.214, "beta": 90.51}, "sites": [["Sr", "4e", 0.2499, 0.0869, 0.1152], ["Ga", "4e", 0.069, 0.6934, 0.0532], ["Ga", "4e", 0.4329, 0.0762, 0.7348], ["Ge", "4e", 0.0618, 0.0799, 0.7428], ["Ge", "4e", 0.4411, 0.6986, 0.0575], ["O", "4e", 0.0166, 0.0789, 0.3089], ["O", "4e", 0.0666, 0.6271, 0.6183], ["O", "4e", 0.0697, 0.1976, 0.6001], ["O", "4e", 0.2448, 0.075, 0.8292], ["O", "4e", 0.2614, 0.6348, 0.0022], ["O", "4e", 0.4243, 0.1981, 0.5843], ["O", "4e", 0.433, 0.6296, 0.6174], ["O", "4e", 0.4809, 0.0917, 0.3055]], "relaxed_in": "r²SCAN", "starting_structure": "a measured one from the Crystallography Open Database"}, "values": {"host_band_gap_eV": 5.15, "stable_charges": [3, 2, 1, 0, -2, -4], "further_charges_may_be_stable": true, "transition_levels": [{"charges": "+3/+2", "above_valence_band_eV": 0.64, "below_conduction_band_eV": 4.51}, {"charges": "+2/+1", "above_valence_band_eV": 1.39, "below_conduction_band_eV": 3.76}, {"charges": "+1/0", "above_valence_band_eV": 1.83, "below_conduction_band_eV": 3.31}, {"charges": "0/-2", "above_valence_band_eV": 3.26, "below_conduction_band_eV": 1.88}, {"charges": "-2/-4", "above_valence_band_eV": 4.19, "below_conduction_band_eV": 0.96}]}, "ground_state": {"method": "r²SCAN", "program": "our DFT code", "energy_above_hull_meV_per_atom": 0, "magnetic_order": "none"}, "notes_on_the_results": {"notes": ["Charges from +4 to −4 were calculated, in a supercell of 104 atoms whose images lie 12.5 Å apart. There, at one mean-value k-point, away from Γ, VASP relaxed 71 defect structures with PBEsol, and then, with r²SCAN, the best at each charge that the defect held. A relaxation stops, often at its first step in the second functional, once it is predicted to gain under 4 meV more in the first or 8 meV in the second, and that gain is counted. One that runs out of steps may have up to 50 meV left. The size correction (after Kumagai and Oba) uses a static permittivity of 7.0 to 7.6 by axis. Of two sites it is on the one that is lowest at a charge of −4, by 1.01 eV in PBEsol. Its other charges were started only there, and on another site its levels may differ.", "VASP then ran HSE06 on eight of the defect's structures and on the perfect cell, with the atoms held. Those are the states that were stable in r²SCAN or might become so, and the hybrid hasn't tested any other charge. The valence-band top is the perfect cell's highest level, moved by r²SCAN's step from its k-point to the true top, and the gap of 5.1 eV is HSE06's by our DFT code.", "As the Fermi level rises through the gap, the defect's charge goes from +3 to +2, then +1, then 0, then −2, then −4. (+3/+2) lies 0.64 eV above the valence-band top and 4.51 eV below the conduction-band bottom. (+2/+1) lies 1.39 eV above the valence-band top and 3.76 eV below the conduction-band bottom. (+1/0) lies 1.83 eV above the valence-band top and 3.31 eV below the conduction-band bottom. (0/−2) lies 3.26 eV above the valence-band top and 1.88 eV below the conduction-band bottom. It takes more than one electron at once (negative U), and there the charge −1 lies 0.41 eV higher. (−2/−4) lies 4.19 eV above the valence-band top and 0.96 eV below the conduction-band bottom. It takes more than one electron at once (negative U), and there the charge −3 lies 0.35 eV higher.", "Counting from the valence-band top, the study from r²SCAN's energies, in the same gap, has (+3/+2) at 0.92 eV; (+2/+1) at 0.96 eV; (+1/0) at 1.94 eV; (0/−2) at 3.15 eV; (−2/−4) at 4.01 eV.", "At a charge of −4, one O atom nearby moves 1.5 Å away from the site, and then has 1 Ga at 1.82 Å, 1 Ge at 1.88 Å and 1 Sr at 2.44 Å, while 2 other O atoms move 1.0 to 1.3 Å. At a charge of −2, one O atom nearby moves 1.2 Å, and then has 2 Ga at 1.83 to 1.99 Å and 1 Ge at 2.08 Å, while 3 other O atoms move 0.8 to 0.9 Å, and two O have formed a bond of 1.48 Å. At a charge of 0, one O atom nearby moves 2.5 Å, into the empty site, and then has 2 O at 1.49 Å. At a charge of +1, with one unpaired electron and 46% of the atoms' spin on one O, one O atom nearby moves 2.7 Å, into the empty site, and then has 2 O at 1.37 to 1.40 Å. At a charge of +2, one O atom nearby moves 1.9 Å, into the empty site, and then has 2 O at 1.40 to 1.46 Å, while one other O atom moves 1.2 Å towards the site, and 4 atoms have between them formed 3 O–O bonds of 1.40 to 1.46 Å.", "At a charge of +3, HSE06 leaves a force of 1.8 eV/Å, net of any in the perfect cell, on an atom, so that state might gain up to some tenths of an eV by relaxing.", "The study in r²SCAN has these doubts, which the hybrid hasn't tested. With the Fermi level at the conduction-band bottom, Ga on Ge's site and a distant vacancy of Ga together cost 2.1 eV less, so there this vacancy may turn into such a pair.", "In the study in r²SCAN, the last hole at a charge of +3 and +2 is bound hardly more deeply, if at all, than one that traps itself in the perfect crystal, which gains 0.90 eV with its self-interaction avoided. So it may belong or pass to the host, and those charges may not be stable. HSE06 often makes so wide a gap too narrow, by a few tenths of an eV or, in the widest, by over 2 eV, so levels may lie further from one edge or both than is given, and one just inside the true gap may be missed."]}, "run_times": {"this_property": ["Our DFT code, r²SCAN single point (52 atoms, 16 k-points): 18 s on 16 vCPUs (AMD EPYC).", "Our DFT code, HSE06 single point (52 atoms, 8 k-points): 2.4 min on 32 vCPUs (AMD EPYC).", "Our DFT code, r²SCAN single point with band energies (52 atoms, 36 k-points, bands at 4 k-points): 25 s on 16 vCPUs (AMD EPYC).", "Our DFT code, r²SCAN DFPT Γ-point phonons, permittivity and Born charges with their ground state (52 atoms, 16 k-points, further k-points of its own for the field's response): 5.2 min on 16 vCPUs (AMD EPYC).", "pydefect, finite-size charge corrections, 74 runs: 1 to 3 s each on 4 vCPUs (AMD EPYC), summing to 2.7 min.", "Its runs, timed or not, include those on the perfect crystal, and the semilocal search for the defect's structures."]}}